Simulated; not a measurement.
{"material": "amorphous SiO₂/largely crystalline HfO₂ with an oxide layer of 75% Ge and 25% Ca", "family": "dipole layers between amorphous silica and largely crystalline hafnia", "design": {"dopant": "Ge", "codopant": "Ca", "share": 25}, "added_cations_1e14_per_cm2": {"Ca": 1.81, "Ge": 5.44}, "method": "Learned potentials made this structure. NEP89 quenched the two films, and PET-MAD relaxed them, and then, with every mass set to 25 u, melted the middle of the stack at 5000 K, held it at 3200 K for 4.5 ps, cooled it to 1400 K in 9 ps and then to 100 K, and relaxed it. r²SCAN at 500 eV (PAW, Γ point, dipole correction) then relaxed it for up to 12 steps, towards 0.12 eV/Å. Atoms tagged 0 stayed where the potentials put them, and those tagged 2 moved as one body. The undoped stacks' and crystalline oxides' values were calculated beforehand in the DFT code, with the same PAW files. A threshold shift is the vacuum step of a blank, which is the same stack with a layer of HfO₂, less this stack's.", "check_against_measurements": "This method missed its check: for six elements, differences between mean shifts were 0.32 V off, where 0.25 was allowed and predicting no change gives 0.44. That supports a large change's direction, and not its size. The other quantities are unchecked. No measured shift was compared for Ca. No measured shift was compared for Ge.", "limits": "There is no silicon channel, gate metal or fixed charge, and the layer was put at the interface by hand. The potentials have no explicit long-range electrostatics. PET-MAD's energies favour large dipoles more than r²SCAN's do, so it probably exaggerates differences between layers. The slab's free faces can set its gap. The melt's height is fixed by an assumed volume for each oxide, which the added thickness mostly repeats.", "note": "This is one small glass. Its step scatters from glass to glass by 0.6 to 1.2 V, depending on the layer, so only the mean of many is a prediction. A state's shares are as the DFT code divides it among the atoms, and another division would give other shares.", "zero_of_the_shifts": "The blank only adds HfO₂ to HfO₂, which should shift nothing, yet its vacuum step lies 0.26 ± 0.05 V from that of the stack with no layer, for an unknown cause. So the zero of these shifts is unsure by about that much, and those from the blank were mostly more negative than the measured ones. This layer's mean shift is negative from the blank and positive from the stack with no layer, so the calculation doesn't show which way it moves a threshold.", "threshold_shift_of_all_cells_V": {"mean": -0.26, "standard_error": 0.087, "cells": 128, "mean_from_the_stack_with_no_layer": 0.005}, "r2SCAN": {"vacuum_step_hafnia_less_silica_eV": -0.729, "slab_gap_eV": 3.724, "highest_filled_state_shares": {"O": 0.95, "Si": 0.0, "Hf": 0.04, "Ca": 0.0, "Ge": 0.01}, "lowest_empty_state_shares": {"O": 0.6, "Si": 0.1, "Hf": 0.02, "Ca": 0.01, "Ge": 0.27}, "threshold_shift_V": -0.61, "largest_force_left_eV_per_angstrom": 0.095, "dopants": {"Ca": {"effective_coordination_number": 5.39, "oxygen_bond_angstrom": 2.373, "share_of_its_oxygens_on_Si": 0.23, "share_of_its_oxygens_on_Hf": 0.85}, "Ge": {"effective_coordination_number": 4.03, "oxygen_bond_angstrom": 1.775, "share_of_its_oxygens_on_Si": 0.48, "share_of_its_oxygens_on_Hf": 0.52}}, "Si_O_Si_bridges": 39, "oxygens_on_one_Si": 18, "O_O_bonds": 0}, "structure_from_the_learned_potentials": {"cell_angstrom": [10.5, 10.5, 29.0], "elements": "O Si O O O O Si O O O Si O O O Si O O Si O Si O Si O O O Si O Si Si O Si Si O O O O Si O O O O O Si O O O O O Si Si Si Si O O O O O O O O Si O O Si Si Si O O Si O Si O Hf O O O Hf Hf Hf O O O Hf Hf O O O Hf Hf O O Hf O O O O Hf O O Hf Hf Hf O O O O O O Hf O Hf O O O O O Hf O Hf Hf O Hf O Hf O O O O O O Hf O Hf O O O O O Hf Hf O O O O Ca O Ge O O O Ge O O O Ca O O O O O O O Ge Ge Ge Ge", "tags": "1010111101100101101110101000101111011100001000010010101001000001011011002222222111221221121211111221122211222111212121212121212122112212121112111111111111111111111111", "positions_angstrom": [[6.749, 1.046, 17.441], [9.276, 6.598, 8.861], [0.713, 9.625, 11.966], [2.996, 5.014, 5.144], [6.896, 10.225, 10.879], [7.505, 7.671, 12.079], [8.945, 5.58, 15.772], [8.987, 1.292, 15.512], [1.563, 6.036, 6.875], [8.731, 6.2, 10.303], [1.336, 0.645, 11.988], [9.256, 2.443, 7.429], [2.486, 1.594, 8.868], [6.894, 0.793, 14.175], [8.118, 1.306, 7.318], [4.956, 1.288, 10.102], [1.388, 5.236, 13.022], [5.619, 5.34, 8.415], [2.815, 0.483, 11.317], [3.47, 0.654, 9.851], [7.126, 2.477, 11.078], [3.418, 9.474, 7.398], [3.531, 3.565, 12.847], [8.483, 7.932, 8.343], [1.285, 1.266, 13.512], [4.455, 5.193, 5.847], [5.246, 6.572, 5.485], [1.819, 4.564, 6.212], [5.487, 10.489, 14.246], [4.248, 5.209, 7.505], [4.198, 2.706, 14.058], [0.528, 3.062, 10.277], [7.997, 4.216, 15.501], [9.558, 3.552, 10.784], [0.328, 7.123, 8.808], [5.078, 7.784, 10.89], [8.494, 0.939, 14.015], [1.778, 3.794, 10.95], [0.644, 3.569, 8.716], [4.739, 2.2, 7.561], [10.146, 8.079, 6.433], [4.772, 8.794, 6.822], [8.498, 6.413, 11.871], [6.522, 4.073, 7.896], [7.016, 1.912, 6.284], [3.622, 9.763, 9.001], [6.17, 6.789, 7.943], [9.025, 9.954, 13.558], [5.922, 2.996, 6.805], [5.887, 7.631, 6.57], [6.577, 1.197, 10.181], [8.675, 8.676, 6.917], [9.864, 7.092, 12.504], [8.685, 10.321, 6.966], [0.527, 1.536, 10.88], [0.257, 4.085, 6.108], [2.465, 3.141, 6.733], [8.784, 2.222, 13.026], [2.119, 8.528, 7.251], [7.323, 1.287, 8.732], [10.026, 3.853, 7.562], [3.101, 0.407, 6.665], [5.366, 3.873, 5.545], [4.908, 6.202, 11.301], [0.922, 7.451, 7.314], [8.365, 3.253, 11.824], [8.083, 4.846, 12.408], [9.201, 5.213, 7.962], [2.546, 4.607, 12.086], [5.487, 5.331, 10.026], [3.167, 1.871, 7.413], [7.318, 8.254, 6.079], [9.651, 2.529, 22.326], [8.296, 9.533, 23.787], [3.046, 6.029, 23.797], [8.296, 6.029, 23.788], [9.664, 6.028, 22.32], [6.995, 4.276, 23.426], [9.664, 9.53, 22.318], [6.988, 5.9, 19.323], [9.092, 5.97, 17.318], [3.036, 2.615, 15.233], [1.749, 7.779, 23.427], [7.001, 7.78, 23.418], [9.18, 0.621, 18.982], [8.238, 0.793, 21.836], [5.846, 2.531, 23.855], [0.075, 6.462, 18.689], [7.483, 7.928, 19.456], [2.988, 4.272, 21.846], [1.794, 2.582, 19.888], [1.742, 0.781, 23.434], [6.393, 3.766, 17.958], [3.894, 9.585, 20.304], [6.858, 2.345, 19.934], [4.256, 5.898, 20.155], [5.621, 9.809, 17.666], [0.594, 2.529, 23.856], [5.517, 4.277, 22.042], [6.413, 5.323, 14.478], [2.6, 4.487, 19.749], [4.412, 6.03, 22.324], [0.268, 4.277, 22.043], [5.856, 6.034, 23.846], [3.37, 6.627, 17.704], [9.549, 2.741, 20.295], [3.0, 7.781, 21.842], [5.516, 0.783, 22.042], [4.4, 2.531, 22.333], [0.853, 7.903, 17.362], [2.938, 0.798, 19.684], [5.431, 7.82, 18.761], [5.857, 9.528, 23.848], [5.184, 9.858, 15.704], [5.527, 7.781, 22.03], [8.988, 3.206, 17.945], [6.995, 0.782, 23.425], [6.797, 9.88, 19.944], [4.411, 9.531, 22.326], [0.246, 2.172, 18.655], [3.038, 2.532, 23.815], [3.431, 7.727, 19.529], [8.239, 4.27, 21.838], [8.152, 4.177, 19.635], [0.605, 6.033, 23.85], [1.026, 4.491, 18.364], [3.045, 9.532, 23.798], [4.238, 2.622, 20.257], [0.268, 0.784, 22.043], [2.987, 0.793, 21.847], [5.27, 5.767, 18.054], [7.437, 8.816, 17.632], [1.743, 4.276, 23.433], [8.288, 2.531, 23.806], [5.519, 3.459, 14.582], [0.278, 7.78, 22.033], [3.513, 9.179, 17.88], [8.251, 7.782, 21.833], [7.773, 2.492, 16.622], [2.486, 8.296, 16.424], [9.457, 8.114, 19.266], [0.604, 9.527, 23.849], [1.262, 0.382, 18.767], [10.499, 5.341, 15.257], [9.667, 9.514, 17.491], [5.474, 9.273, 13.181], [10.196, 8.758, 13.064], [3.339, 5.83, 11.405], [2.052, 10.148, 15.654], [4.439, 1.122, 18.283], [6.234, 8.811, 11.695], [3.936, 4.037, 18.191], [1.761, 6.465, 19.847], [4.435, 1.131, 13.742], [2.277, 4.47, 16.476], [5.552, 5.871, 12.747], [2.506, 6.53, 15.233], [0.908, 2.153, 16.585], [0.633, 8.103, 14.41], [8.087, 6.526, 14.775], [9.488, 5.626, 20.173], [5.587, 5.934, 16.122], [7.771, 0.831, 19.977], [5.254, 2.634, 18.781], [1.049, 6.37, 14.285], [1.757, 1.313, 15.292]]}, "structure_after_r2SCAN": {"cell_angstrom": [10.5, 10.5, 29.0], "elements": "O Si O O O O Si O O O Si O O O Si O O Si O Si O Si O O O Si O Si Si O Si Si O O O O Si O O O O O Si O O O O O Si Si Si Si O O O O O O O O Si O O Si Si Si O O Si O Si O Hf O O O Hf Hf Hf O O O Hf Hf O O O Hf Hf O O Hf O O O O Hf O O Hf Hf Hf O O O O O O Hf O Hf O O O O O Hf O Hf Hf O Hf O Hf O O O O O O Hf O Hf O O O O O Hf Hf O O O O Ca O Ge O O O Ge O O O Ca O O O O O O O Ge Ge Ge Ge", "tags": "1010111101100101101110101000101111011100001000010010101001000001011011002222222111221221121211111221122211222111212121212121212122112212121112111111111111111111111111", "positions_angstrom": [[6.395, 1.264, 17.302], [9.276, 6.598, 8.861], [0.551, 9.674, 11.788], [2.996, 5.014, 5.144], [6.908, 10.252, 10.827], [7.477, 7.755, 11.95], [8.75, 5.727, 15.472], [8.662, 1.344, 15.478], [1.563, 6.036, 6.875], [8.721, 6.21, 10.292], [1.22, 0.671, 11.83], [9.256, 2.443, 7.429], [2.486, 1.594, 8.868], [6.762, 0.804, 13.894], [8.118, 1.306, 7.318], [4.939, 1.293, 10.12], [1.243, 5.198, 12.778], [5.619, 5.34, 8.415], [2.731, 0.464, 11.265], [3.458, 0.654, 9.844], [7.132, 2.524, 11.011], [3.418, 9.474, 7.398], [3.612, 3.799, 12.833], [8.483, 7.932, 8.343], [1.132, 1.413, 13.279], [4.455, 5.193, 5.847], [5.246, 6.572, 5.485], [1.819, 4.564, 6.212], [5.325, 10.56, 14.0], [4.248, 5.209, 7.505], [4.147, 2.782, 13.985], [0.525, 3.054, 10.253], [7.842, 4.371, 15.194], [9.616, 3.624, 10.837], [0.328, 7.123, 8.808], [5.039, 7.824, 10.686], [8.361, 0.979, 13.938], [1.881, 3.609, 10.915], [0.644, 3.569, 8.716], [4.739, 2.2, 7.561], [10.146, 8.079, 6.433], [4.772, 8.794, 6.822], [8.419, 6.443, 11.85], [6.522, 4.073, 7.896], [7.016, 1.912, 6.284], [3.622, 9.763, 9.001], [6.17, 6.789, 7.943], [8.977, 10.005, 13.578], [5.922, 2.996, 6.805], [5.887, 7.631, 6.57], [6.566, 1.224, 10.167], [8.675, 8.676, 6.917], [9.805, 7.126, 12.485], [8.685, 10.321, 6.966], [0.42, 1.489, 10.67], [0.257, 4.085, 6.108], [2.465, 3.141, 6.733], [8.736, 2.262, 12.984], [2.119, 8.528, 7.251], [7.323, 1.287, 8.732], [10.026, 3.853, 7.562], [3.101, 0.407, 6.665], [5.366, 3.873, 5.545], [4.796, 6.276, 11.156], [0.922, 7.451, 7.314], [8.35, 3.304, 11.784], [7.986, 4.877, 12.328], [9.201, 5.213, 7.962], [2.52, 4.633, 11.965], [5.446, 5.309, 10.004], [3.167, 1.871, 7.413], [7.318, 8.254, 6.079], [9.251, 2.806, 21.937], [7.896, 9.81, 23.397], [2.646, 6.305, 23.407], [7.896, 6.305, 23.398], [9.264, 6.304, 21.93], [6.595, 4.553, 23.036], [9.264, 9.807, 21.928], [6.62, 6.139, 18.955], [8.781, 6.14, 17.009], [2.93, 2.667, 15.072], [1.349, 8.055, 23.037], [6.601, 8.056, 23.028], [8.826, 0.852, 18.714], [7.838, 1.07, 21.447], [5.446, 2.808, 23.465], [-0.262, 6.718, 18.354], [7.157, 8.151, 19.127], [2.588, 4.548, 21.456], [1.406, 2.819, 19.484], [1.342, 1.058, 23.044], [6.012, 4.002, 17.596], [3.538, 9.868, 19.902], [6.456, 2.62, 19.606], [3.882, 6.138, 19.776], [5.241, 9.992, 17.452], [0.194, 2.806, 23.466], [5.117, 4.553, 21.652], [6.222, 5.448, 14.32], [2.223, 4.727, 19.384], [4.012, 6.306, 21.934], [-0.132, 4.553, 21.654], [5.456, 6.311, 23.457], [3.026, 6.865, 17.366], [9.193, 3.044, 19.908], [2.6, 8.058, 21.452], [5.116, 1.06, 21.652], [4.0, 2.807, 21.943], [0.504, 8.103, 16.996], [2.53, 1.056, 19.292], [5.072, 8.06, 18.469], [5.457, 9.804, 23.458], [4.954, 10.02, 15.456], [5.127, 8.057, 21.64], [8.559, 3.372, 17.564], [6.595, 1.058, 23.036], [6.389, 10.11, 19.586], [4.011, 9.807, 21.936], [-0.167, 2.4, 18.289], [2.638, 2.809, 23.425], [3.058, 7.993, 19.177], [7.839, 4.547, 21.448], [7.792, 4.427, 19.24], [0.205, 6.309, 23.461], [0.648, 4.74, 18.011], [2.645, 9.809, 23.408], [3.837, 2.885, 19.876], [-0.132, 1.06, 21.653], [2.587, 1.069, 21.458], [4.901, 6.0, 17.749], [7.085, 9.034, 17.317], [1.343, 4.553, 23.043], [7.888, 2.808, 23.416], [5.507, 3.425, 14.631], [-0.122, 8.056, 21.644], [3.14, 9.378, 17.519], [7.851, 8.058, 21.443], [7.281, 2.678, 16.268], [2.164, 8.379, 16.071], [9.122, 8.381, 18.925], [0.204, 9.803, 23.46], [0.865, 0.616, 18.364], [10.292, 5.498, 14.97], [9.32, 9.785, 17.163], [5.285, 9.316, 12.966], [10.108, 8.85, 12.962], [3.227, 5.888, 11.229], [1.785, 10.296, 15.36], [4.025, 1.378, 17.891], [6.166, 8.837, 11.556], [3.571, 4.274, 17.83], [1.408, 6.709, 19.5], [4.351, 1.262, 13.479], [1.901, 4.53, 16.149], [5.434, 6.015, 12.6], [2.338, 6.536, 14.93], [0.653, 2.421, 16.215], [0.662, 8.201, 14.194], [7.877, 6.67, 14.468], [9.092, 5.908, 19.803], [5.326, 6.183, 15.828], [7.341, 1.082, 19.578], [4.878, 2.862, 18.423], [0.895, 6.425, 13.958], [1.56, 1.462, 15.061]]}, "run_times": ["melt and quench of 2 cells with the learned potential PET-MAD, 64 runs (166 atoms): 2,285 to 4,811 s each on 4 vCPUs (AMD EPYC, Intel Xeon).", "r²SCAN relaxation, 128 runs (166 atoms): 95 to 694 s each on 16 vCPUs (AMD EPYC, Intel Xeon).", "HSE06 single point, 4 runs (166 atoms): 393 to 558 s each on 16 vCPUs (AMD EPYC)."]}